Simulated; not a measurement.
{"formula": "MgPd2ZnAl2", "space_group": "P-3m1", "property": "Bader charges", "method": {"name": "r²SCAN, with Bader's analysis of the density", "program": "our DFT code", "known_error": "In our tests on over 100 crystals, our DFT code's and VASP's mean charges of an element differed by 0.01 e in the median, and by about 0.3 e at most, in perchlorates, where our DFT code's match a calculation with all the electrons."}, "notes": ["A Bader charge is not an oxidation state: in a salt it's usually smaller, and in an alloy it also counts how the atoms share the space.", "Our own script averages the atoms' charges, and gives any maximum of the density on a bond between two like atoms of a non-metal or metalloid to those atoms.", "Electrons between the atoms, as in an electride, count as an atom's unless the density has a maximum there."], "values": {"mean_charges_e": {"Mg": 1.61, "Pd": -2.05, "Zn": -0.46, "Al": 1.47}, "mean_basin_volumes_Å3": {"Mg": 5.3, "Pd": 25.0, "Zn": 16.4, "Al": 8.7}}, "structure": {"cell": {"a": 4.369, "c": 5.394}, "sites": [["Mg", "1a", 0, 0, 0], ["Pd", "2d", "1/3", "2/3", 0.1967], ["Zn", "1b", 0, 0, 0.5], ["Al", "2d", "1/3", "2/3", 0.6832]], "relaxed_in": "r²SCAN", "starting_structure": "a calculated one from the Alexandria database"}, "ground_state": {"method": "r²SCAN", "program": "our DFT code", "energy_above_hull_meV_per_atom": 85, "magnetic_order": "none"}, "run_times": {"this_property": ["Our DFT code, r²SCAN single point with Bader charges (6 atoms, 972 k-points): 20 s on 4 vCPUs (Intel Xeon)."]}}